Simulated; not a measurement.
{"formula": "CoNb4S8", "space_group": "P6_3/mmc", "property": "magnetic moments under pressure", "method": {"name": "r²SCAN, from cells of slightly less and more volume with the shape and atoms relaxed, at 0 K", "program": "dft", "known_error": "In our tests of r²SCAN on three strongly magnetic metals, the net moment's fall with pressure was within 12% of the measured one in two of them, but three times too small in YFe₂, and in 29 crystals whose d ln m/d ln V was 1 or more, another meta-GGA found no magnetic order in half, and typically differed by a factor of two in the rest."}, "notes": ["The remaining notes are on the crystal's structure and ground state.", "Without a U, r²SCAN can turn an insulating sulfide or selenide with moments into a metal, as r²SCAN did GaV₄S₈ in our tests, though most such metals had no gap in HSE06 either.", "r²SCAN can give a metal moments that are too large, or that the real one lacks, and can choose the wrong order."], "structure": {"cell": {"a": 6.693, "c": 11.975}, "sites": [["Co", "2a", 0, 0, 0], ["Nb", "2b", 0, 0, 0.25], ["Nb", "6h", 0.4929, 0.9858, 0.25], ["S", "4f", "1/3", "2/3", 0.1166], ["S", "12k", 0.1667, 0.3334, 0.621]], "relaxed_in": "r²SCAN", "starting_structure": "a calculated one from the Materials Project"}, "values": {"log_moment_slope_with_log_volume": 0.78, "hydrostatic_bulk_modulus_GPa": 71.5}, "ground_state": {"method": "r²SCAN", "program": "dft", "energy_above_hull_meV_per_atom": 0, "magnetic_order": "antiferromagnetic"}, "notes_on_the_results": {"notes": ["With 2% less and more volume (steps of 0.02 in ln V), and the shape and atoms relaxed, in the same magnetic order, the pressure changes by +1.50 and −1.36 GPa, which is a bulk modulus of 71.5 GPa. Each 1% of volume changes a by 0.22% and c by 0.56%.", "The integral of the spin density's size, which is 0.21 μB per atom, changes by −1.79% when squeezed and by +1.34% when stretched, so d ln m/d ln V is 0.78."]}, "run_times": {"this_property": ["r²SCAN relaxation in a fixed cell, 5 runs (26 atoms, 320 k-points, spin-polarised): from 46 s (3 steps) to 1.8 min (4 steps) on 16 vCPUs (AMD EPYC), summing to 6.0 min."]}}